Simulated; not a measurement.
{"material": "amorphous Hf₀.₇Ge₀.₃O₁.₄₅N₀.₃₆ on 4H-SiC", "family": "amorphous insulators on GaN and silicon carbide", "design": {"channel": "4H-SiC", "host": "Hf", "guest": "Ge", "share": 0.3, "nitrogen": 0.2}, "what": "one periodic stack of amorphous Hf₀.₇Ge₀.₃O₁.₄₅N₀.₃₆ and 4H-SiC(0001), with two interfaces", "formula": "Hf26C120Ge11H24N16O62Si120", "method": "Quenched from the melt with the learned potential PET-MAD, and partly relaxed in r²SCAN with the channel's inner planes held. The barriers use this stack's line-up, HSE06 edges for the channel, and dielectric-dependent PBE0 edges for the vibrating glass. The channel is two mirrored halves, whose backs are capped with hydrogen and face each other across a gap.", "check_against_measurements": {"summary": "Barriers for holes were compared with 18 photoemission values from three groups, mostly of simple oxides on GaN. A change of insulator within one group's values was 0.63 eV off, against 1.03 eV for predicting no change, but among the metal oxides alone it was hardly better than predicting no change. Barriers for electrons failed the same check (1.6 eV off, no better than no change), and oxynitrides, the interface's own dipole and the other properties are unchecked.", "properties": {"barrier for holes": {"bar": "missed, with an error in a change of 0.63 eV, where 0.5 was allowed and predicting no change gives 1.03", "least_change_taken_as_resolved": "0.65 eV"}}, "failed": {"barrier for electrons": "an error in a change of 1.63 eV, against a bar of 0.50 and 1.60 for predicting no change"}}, "known_limit": "Against 12 measured cases on GaN and SiC, ten of this method's conduction edges were within about 0.8 eV, as often high as low. MgO's was about 3 eV too low, and that of an oxide of Al and Ti 1.5 eV too high. So a change in the barrier for electrons between insulators was no better than predicting none.", "caveats": ["By our own rule, a cell is partly crystallised if its cations' strongest Bragg peak is over half a perfect crystal's. Glassy ones have 0.15 to 0.4 of it, and some lie between.", "The hybrid's gaps of these glasses can miss those of real films by about 2 eV either way. Silica's is 9.9 eV against a measured 8.9 (Afanas'ev and Stesmans, 2000), and MgO's barriers on GaN are 2.3 eV for holes and 0.1 for electrons, against a measured 1.2 and 2.8 (Supardan and colleagues, 2019)."], "against_photoemission": "This very pair wasn't compared. In the check's HfO₂ on 4H-SiC, the insulator's conduction edge over the channel's valence edge is 0.23 eV above one group's measured value, and the barrier for holes is 0.57 eV above one group's measured value. Nitrogen moves the valence edge, and this design may miss by another amount.", "quench_ps": 13.8, "partly_crystallised": false, "strongest_bragg_peak_of_the_cations": 0.264, "barriers_ev": {"electrons": 0.624, "holes": 1.126}, "r2scan_gap_at_one_k_point_ev": 2.931, "largest_force_left_ev_angstrom": 0.098, "structure_from_learned_potential": {"lattice_angstrom": [[9.228, 5.328, 0.0], [-9.228, 5.328, 0.0], [0.0, 0.0, 45.957]], "sites_fractional": [["Si", 0.0027, 0.5058, 0.5942], ["Si", 0.1677, 0.8406, 0.5949], ["Si", 0.002, 0.0055, 0.5954], ["Si", 0.1688, 0.3383, 0.5959], ["Si", 0.3352, 0.6728, 0.595], ["Si", 0.3379, 0.1714, 0.5987], ["Si", 0.5014, 0.5054, 0.5962], ["Si", 0.6678, 0.8394, 0.5982], ["Si", 0.5019, 0.0045, 0.5959], ["Si", 0.6669, 0.3363, 0.5959], ["Si", 0.8366, 0.6717, 0.5977], ["Si", 0.8384, 0.1756, 0.5984], ["C", 0.168, 0.6726, 0.5817], ["C", 0.3362, 0.0061, 0.5828], ["C", 0.1706, 0.1718, 0.5832], ["C", 0.3346, 0.5044, 0.5823], ["C", 0.5036, 0.8386, 0.5826], ["C", 0.5022, 0.3381, 0.5829], ["C", 0.6694, 0.6727, 0.5843], ["C", 0.8338, 0.006, 0.5839], ["C", 0.6701, 0.1711, 0.5832], ["C", 0.8334, 0.5039, 0.5827], ["C", 0.9996, 0.837, 0.5822], ["C", 0.003, 0.3379, 0.5826], ["Si", 0.1668, 0.6677, 0.541], ["Si", 0.3339, 0.0016, 0.5417], ["Si", 0.1679, 0.1676, 0.5419], ["Si", 0.3334, 0.5003, 0.5414], ["Si", 0.5011, 0.8343, 0.5416], ["Si", 0.5001, 0.3338, 0.5418], ["Si", 0.6673, 0.6679, 0.5422], ["Si", 0.8328, 0.001, 0.5422], ["Si", 0.6674, 0.1674, 0.5418], ["Si", 0.8328, 0.5008, 0.5415], ["Si", 0.9994, 0.8335, 0.5414], ["Si", 0.0004, 0.3335, 0.5414], ["C", 0.1667, 0.5, 0.5279], ["C", 0.3333, 0.8333, 0.5279], ["C", 0.1667, 1.0, 0.5279], ["C", 0.3333, 0.3333, 0.5279], ["C", 0.5, 0.6667, 0.5279], ["C", 0.5, 0.1667, 0.5279], ["C", 0.6667, 0.5, 0.5279], ["C", 0.8333, 0.8333, 0.5279], ["C", 0.6667, 1.0, 0.5279], ["C", 0.8333, 0.3333, 0.5279], ["C", 0.0, 0.6667, 0.5279], ["C", 0.0, 0.1667, 0.5279], ["Si", 0.1667, 0.5, 0.4867], ["Si", 0.3333, 0.8333, 0.4867], ["Si", 0.1667, 1.0, 0.4867], ["Si", 0.3333, 0.3333, 0.4867], ["Si", 0.5, 0.6667, 0.4867], ["Si", 0.5, 0.1667, 0.4867], ["Si", 0.6667, 0.5, 0.4867], ["Si", 0.8333, 0.8333, 0.4867], ["Si", 0.6667, 1.0, 0.4867], ["Si", 0.8333, 0.3333, 0.4867], ["Si", 0.0, 0.6667, 0.4867], ["Si", 0.0, 0.1667, 0.4867], ["C", 0.1667, 0.6667, 0.473], ["C", 0.3333, 0.0, 0.473], ["C", 0.1667, 0.1667, 0.473], ["C", 0.3333, 0.5, 0.473], ["C", 0.5, 0.8333, 0.473], ["C", 0.5, 0.3333, 0.473], ["C", 0.6667, 0.6667, 0.473], ["C", 0.8333, 0.0, 0.473], ["C", 0.6667, 0.1667, 0.473], ["C", 0.8333, 0.5, 0.473], ["C", 0.0, 0.8333, 0.473], ["C", 0.0, 0.3333, 0.473], ["Si", 0.1667, 0.6667, 0.4319], ["Si", 0.3333, 0.0, 0.4319], ["Si", 0.1667, 0.1667, 0.4319], ["Si", 0.3333, 0.5, 0.4319], ["Si", 0.5, 0.8333, 0.4319], ["Si", 0.5, 0.3333, 0.4319], ["Si", 0.6667, 0.6667, 0.4319], ["Si", 0.8333, 0.0, 0.4319], ["Si", 0.6667, 0.1667, 0.4319], ["Si", 0.8333, 0.5, 0.4319], ["Si", 0.0, 0.8333, 0.4319], ["Si", 0.0, 0.3333, 0.4319], ["C", 1.0, 0.5, 0.4184], ["C", 0.1667, 0.8333, 0.4184], ["C", 0.0, 0.0, 0.4184], ["C", 0.1667, 0.3333, 0.4184], ["C", 0.3333, 0.6667, 0.4184], ["C", 0.3333, 0.1667, 0.4184], ["C", 0.5, 0.5, 0.4184], ["C", 0.6667, 0.8333, 0.4184], ["C", 0.5, 1.0, 0.4184], ["C", 0.6667, 0.3333, 0.4184], ["C", 0.8333, 0.6667, 0.4184], ["C", 0.8333, 0.1667, 0.4184], ["Si", 1.0, 0.5, 0.3771], ["Si", 0.1667, 0.8333, 0.3771], ["Si", 0.0, 0.0, 0.3771], ["Si", 0.1667, 0.3333, 0.3771], ["Si", 0.3333, 0.6667, 0.3771], ["Si", 0.3333, 0.1667, 0.3771], ["Si", 0.5, 0.5, 0.3771], ["Si", 0.6667, 0.8333, 0.3771], ["Si", 0.5, 1.0, 0.3771], ["Si", 0.6667, 0.3333, 0.3771], ["Si", 0.8333, 0.6667, 0.3771], ["Si", 0.8333, 0.1667, 0.3771], ["C", 0.1667, 0.6667, 0.3634], ["C", 0.3333, 0.0, 0.3634], ["C", 0.1667, 0.1667, 0.3634], ["C", 0.3333, 0.5, 0.3634], ["C", 0.5, 0.8333, 0.3634], ["C", 0.5, 0.3333, 0.3634], ["C", 0.6667, 0.6667, 0.3634], ["C", 0.8333, 0.0, 0.3634], ["C", 0.6667, 0.1667, 0.3634], ["C", 0.8333, 0.5, 0.3634], ["C", 0.0, 0.8333, 0.3634], ["C", 0.0, 0.3333, 0.3634], ["H", 0.1667, 0.6667, 0.3401], ["H", 0.3333, 0.0, 0.3401], ["H", 0.1667, 0.1667, 0.3401], ["H", 0.3333, 0.5, 0.3401], ["H", 0.5, 0.8333, 0.3401], ["H", 0.5, 0.3333, 0.3401], ["H", 0.6667, 0.6667, 0.3401], ["H", 0.8333, 0.0, 0.3401], ["H", 0.6667, 0.1667, 0.3401], ["H", 0.8333, 0.5, 0.3401], ["H", 0.0, 0.8333, 0.3401], ["H", 0.0, 0.3333, 0.3401], ["Si", 0.9953, 0.502, 0.999], ["Si", 0.1631, 0.8325, 0.0015], ["Si", 0.9969, 0.9993, 0.0006], ["Si", 0.1656, 0.3389, 0.9987], ["Si", 0.3335, 0.675, 0.0024], ["Si", 0.3235, 0.1639, 0.9966], ["Si", 0.4978, 0.5063, 0.9993], ["Si", 0.6679, 0.8374, 0.9999], ["Si", 0.4969, 0.0003, 0.0015], ["Si", 0.6659, 0.3354, 0.0005], ["Si", 0.8304, 0.6689, 0.0002], ["Si", 0.8309, 0.1648, 0.9999], ["C", 0.1625, 0.6657, 0.0143], ["C", 0.3305, 0.0029, 0.0134], ["C", 0.1644, 0.1702, 0.0124], ["C", 0.331, 0.5039, 0.0138], ["C", 0.5016, 0.8374, 0.0147], ["C", 0.4946, 0.3331, 0.0109], ["C", 0.6647, 0.669, 0.0136], ["C", 0.8328, 0.0021, 0.0145], ["C", 0.6654, 0.1679, 0.0135], ["C", 0.8306, 0.5017, 0.014], ["C", 0.9975, 0.8337, 0.0141], ["C", 0.9971, 0.3347, 0.0122], ["Si", 0.1654, 0.6659, 0.0551], ["Si", 0.3328, 0.0013, 0.0547], ["Si", 0.1668, 0.1676, 0.0542], ["Si", 0.3329, 0.5004, 0.0548], ["Si", 0.5007, 0.834, 0.0553], ["Si", 0.4985, 0.3329, 0.0538], ["Si", 0.6663, 0.667, 0.0546], ["Si", 0.8333, 0.0004, 0.055], ["Si", 0.6668, 0.1669, 0.0549], ["Si", 0.833, 0.5004, 0.0549], ["Si", 0.9993, 0.8332, 0.055], ["Si", 0.9997, 0.3335, 0.0542], ["C", 0.1667, 0.5, 0.0684], ["C", 0.3333, 0.8333, 0.0684], ["C", 0.1667, 1.0, 0.0684], ["C", 0.3333, 0.3333, 0.0684], ["C", 0.5, 0.6667, 0.0684], ["C", 0.5, 0.1667, 0.0684], ["C", 0.6667, 0.5, 0.0684], ["C", 0.8333, 0.8333, 0.0684], ["C", 0.6667, 1.0, 0.0684], ["C", 0.8333, 0.3333, 0.0684], ["C", 0.0, 0.6667, 0.0684], ["C", 0.0, 0.1667, 0.0684], ["Si", 0.1667, 0.5, 0.1096], ["Si", 0.3333, 0.8333, 0.1096], ["Si", 0.1667, 1.0, 0.1096], ["Si", 0.3333, 0.3333, 0.1096], ["Si", 0.5, 0.6667, 0.1096], ["Si", 0.5, 0.1667, 0.1096], ["Si", 0.6667, 0.5, 0.1096], ["Si", 0.8333, 0.8333, 0.1096], ["Si", 0.6667, 1.0, 0.1096], ["Si", 0.8333, 0.3333, 0.1096], ["Si", 0.0, 0.6667, 0.1096], ["Si", 0.0, 0.1667, 0.1096], ["C", 0.1667, 0.6667, 0.1233], ["C", 0.3333, 0.0, 0.1233], ["C", 0.1667, 0.1667, 0.1233], ["C", 0.3333, 0.5, 0.1233], ["C", 0.5, 0.8333, 0.1233], ["C", 0.5, 0.3333, 0.1233], ["C", 0.6667, 0.6667, 0.1233], ["C", 0.8333, 0.0, 0.1233], ["C", 0.6667, 0.1667, 0.1233], ["C", 0.8333, 0.5, 0.1233], ["C", 0.0, 0.8333, 0.1233], ["C", 0.0, 0.3333, 0.1233], ["Si", 0.1667, 0.6667, 0.1644], ["Si", 0.3333, 0.0, 0.1644], ["Si", 0.1667, 0.1667, 0.1644], ["Si", 0.3333, 0.5, 0.1644], ["Si", 0.5, 0.8333, 0.1644], ["Si", 0.5, 0.3333, 0.1644], ["Si", 0.6667, 0.6667, 0.1644], ["Si", 0.8333, 0.0, 0.1644], ["Si", 0.6667, 0.1667, 0.1644], ["Si", 0.8333, 0.5, 0.1644], ["Si", 0.0, 0.8333, 0.1644], ["Si", 0.0, 0.3333, 0.1644], ["C", 1.0, 0.5, 0.1779], ["C", 0.1667, 0.8333, 0.1779], ["C", 0.0, 0.0, 0.1779], ["C", 0.1667, 0.3333, 0.1779], ["C", 0.3333, 0.6667, 0.1779], ["C", 0.3333, 0.1667, 0.1779], ["C", 0.5, 0.5, 0.1779], ["C", 0.6667, 0.8333, 0.1779], ["C", 0.5, 1.0, 0.1779], ["C", 0.6667, 0.3333, 0.1779], ["C", 0.8333, 0.6667, 0.1779], ["C", 0.8333, 0.1667, 0.1779], ["Si", 1.0, 0.5, 0.2191], ["Si", 0.1667, 0.8333, 0.2191], ["Si", 0.0, 0.0, 0.2191], ["Si", 0.1667, 0.3333, 0.2191], ["Si", 0.3333, 0.6667, 0.2191], ["Si", 0.3333, 0.1667, 0.2191], ["Si", 0.5, 0.5, 0.2191], ["Si", 0.6667, 0.8333, 0.2191], ["Si", 0.5, 1.0, 0.2191], ["Si", 0.6667, 0.3333, 0.2191], ["Si", 0.8333, 0.6667, 0.2191], ["Si", 0.8333, 0.1667, 0.2191], ["C", 0.1667, 0.6667, 0.2329], ["C", 0.3333, 0.0, 0.2329], ["C", 0.1667, 0.1667, 0.2329], ["C", 0.3333, 0.5, 0.2329], ["C", 0.5, 0.8333, 0.2329], ["C", 0.5, 0.3333, 0.2329], ["C", 0.6667, 0.6667, 0.2329], ["C", 0.8333, 0.0, 0.2329], ["C", 0.6667, 0.1667, 0.2329], ["C", 0.8333, 0.5, 0.2329], ["C", 0.0, 0.8333, 0.2329], ["C", 0.0, 0.3333, 0.2329], ["H", 0.1667, 0.6667, 0.2562], ["H", 0.3333, 0.0, 0.2562], ["H", 0.1667, 0.1667, 0.2562], ["H", 0.3333, 0.5, 0.2562], ["H", 0.5, 0.8333, 0.2562], ["H", 0.5, 0.3333, 0.2562], ["H", 0.6667, 0.6667, 0.2562], ["H", 0.8333, 0.0, 0.2562], ["H", 0.6667, 0.1667, 0.2562], ["H", 0.8333, 0.5, 0.2562], ["H", 0.0, 0.8333, 0.2562], ["H", 0.0, 0.3333, 0.2562], ["O", 0.9551, 0.5805, 0.9013], ["Hf", 0.5039, 0.2205, 0.7488], ["Hf", 0.9934, 0.8673, 0.6604], ["O", 0.4695, 0.0426, 0.9152], ["Hf", 0.194, 0.2465, 0.7213], ["O", 0.7077, 0.8308, 0.9066], ["O", 0.3031, 0.15, 0.9602], ["O", 0.0758, 0.7526, 0.6788], ["O", 0.2955, 0.4988, 0.7871], ["O", 0.0445, 0.0967, 0.9154], ["N", 0.4144, 0.5228, 0.9025], ["O", 0.1565, 0.0649, 0.6866], ["O", 0.2215, 0.6942, 0.8492], ["O", 0.7166, 0.3286, 0.9112], ["N", 0.3525, 0.1857, 0.636], ["Hf", 0.2871, 0.3143, 0.7973], ["O", 0.1659, 0.8472, 0.6306], ["N", 0.2773, 0.0582, 0.7385], ["Hf", 0.834, 0.5197, 0.9386], ["O", 0.4128, 0.2151, 0.7912], ["O", 0.3396, 0.3959, 0.6832], ["N", 0.3978, 0.3944, 0.8404], ["N", 0.6984, 0.353, 0.7745], ["Hf", 0.6538, 0.1572, 0.9374], ["Hf", 0.0073, 0.5912, 0.7107], ["N", 0.4749, 0.744, 0.6899], ["N", 0.1658, 0.5595, 0.6805], ["Hf", 0.5986, 0.3629, 0.8105], ["Hf", 0.0017, 0.347, 0.6643], ["Ge", 0.6498, 0.8571, 0.6716], ["O", 0.9319, 0.9965, 0.7365], ["O", 0.4244, 0.7322, 0.7572], ["Ge", 0.8369, 0.8146, 0.7249], ["O", 0.0238, 0.4616, 0.801], ["O", 0.0383, 0.9361, 0.7883], ["Hf", 0.3325, 0.5345, 0.9425], ["O", 0.1692, 0.8282, 0.9664], ["Ge", 0.655, 0.032, 0.7802], ["O", 0.25, 0.6616, 0.9151], ["Hf", 0.1144, 0.5645, 0.8797], ["O", 0.3435, 0.6983, 0.9665], ["Ge", 0.6042, 0.6497, 0.893], ["O", 0.6575, 0.6981, 0.7328], ["O", 0.8181, 0.1487, 0.9634], ["Hf", 0.9608, 0.2855, 0.8308], ["Hf", 0.1239, 0.8685, 0.7587], ["O", 0.4825, 0.9479, 0.8646], ["Hf", 0.258, 0.7667, 0.6594], ["O", 0.6826, 0.8527, 0.9648], ["Hf", 0.4391, 0.8671, 0.7252], ["O", 0.8258, 0.6613, 0.9646], ["O", 0.6662, 0.841, 0.6342], ["Hf", 0.9448, 0.0508, 0.7794], ["O", 0.1199, 0.3807, 0.8692], ["O", 0.3337, 0.6861, 0.6299], ["O", 0.1784, 0.3619, 0.9627], ["O", 0.1951, 0.9276, 0.9141], ["Ge", 0.8376, 0.502, 0.6487], ["O", 0.0927, 0.2104, 0.8178], ["O", 0.2154, 0.7469, 0.7327], ["O", 0.4933, 0.997, 0.9655], ["Hf", 0.6655, 0.9463, 0.8715], ["Hf", 0.2885, 0.3502, 0.8773], ["O", 0.8549, 0.1997, 0.6339], ["Ge", 0.3073, 0.0543, 0.6997], ["O", 0.9803, 0.5047, 0.9634], ["O", 0.2064, 0.7783, 0.7889], ["O", 0.3206, 0.1993, 0.8984], ["O", 0.6794, 0.3397, 0.6329], ["Hf", 0.5789, 0.137, 0.6662], ["N", 0.8385, 0.1914, 0.7891], ["Hf", 0.8404, 0.9884, 0.937], ["O", 0.0473, 0.2576, 0.6963], ["Hf", 0.4259, 0.1039, 0.8758], ["O", 0.9174, 0.4272, 0.8551], ["N", 0.9508, 0.7389, 0.7311], ["N", 0.8493, 0.6689, 0.6359], ["O", 0.4872, 0.5228, 0.964], ["Hf", 0.7622, 0.4492, 0.8737], ["Ge", 0.1908, 0.0802, 0.9277], ["O", 0.1744, 0.3423, 0.6329], ["O", 0.4971, 0.2173, 0.6997], ["O", 0.5041, 0.0107, 0.6315], ["Ge", 0.5572, 0.5799, 0.832], ["O", 0.9896, 0.9918, 0.9654], ["Ge", 0.3403, 0.3382, 0.6468], ["O", 0.1339, 0.2277, 0.7624], ["O", 0.5254, 0.9755, 0.8079], ["O", 0.9963, 0.5036, 0.6303], ["N", 0.6035, 0.727, 0.8567], ["O", 0.4854, 0.5012, 0.6319], ["Hf", 0.1917, 0.5932, 0.7685], ["O", 0.8151, 0.0987, 0.8488], ["O", 0.7079, 0.5384, 0.8406], ["O", 0.7051, 0.5662, 0.9025], ["Hf", 0.3092, 0.8533, 0.9366], ["O", 0.4167, 0.3627, 0.7441], ["N", 0.5576, 0.5285, 0.7944], ["Hf", 0.4865, 0.5765, 0.7567], ["O", 0.7285, 0.9148, 0.781], ["O", 0.0003, 0.9989, 0.6307], ["Ge", 0.3245, 0.5562, 0.693], ["O", 0.2836, 0.4889, 0.7293], ["O", 0.2894, 0.0123, 0.844], ["Ge", 0.8761, 0.3663, 0.7734], ["O", 0.6726, 0.0282, 0.6818], ["N", 0.9993, 0.4681, 0.7449], ["O", 0.811, 0.8468, 0.6848], ["N", 0.3827, 0.9497, 0.6851], ["O", 0.5935, 0.2642, 0.8539], ["N", 0.8568, 0.42, 0.6816], ["Hf", 0.333, 0.8731, 0.826], ["O", 0.7429, 0.0754, 0.9098], ["O", 0.6793, 0.3344, 0.9644], ["N", 0.5632, 0.0528, 0.7481]]}, "structure_after_r2scan": {"lattice_angstrom": [[9.228, 5.328, 0.0], [-9.228, 5.328, 0.0], [0.0, 0.0, 45.957]], "sites_fractional": [["Si", 0.0025, 0.5015, 0.5939], ["Si", 0.1677, 0.8359, 0.595], ["Si", 0.0012, 0.0011, 0.5963], ["Si", 0.1677, 0.3348, 0.5955], ["Si", 0.3351, 0.67, 0.5952], ["Si", 0.3355, 0.1674, 0.5986], ["Si", 0.5, 0.5013, 0.5961], ["Si", 0.6673, 0.8342, 0.5985], ["Si", 0.5033, 0.002, 0.5961], ["Si", 0.6652, 0.3312, 0.5954], ["Si", 0.834, 0.6642, 0.5968], ["Si", 0.836, 0.1711, 0.5979], ["C", 0.1675, 0.6688, 0.5817], ["C", 0.3357, 0.002, 0.5831], ["C", 0.1681, 0.1677, 0.5831], ["C", 0.3338, 0.5015, 0.5823], ["C", 0.5038, 0.8354, 0.5828], ["C", 0.501, 0.3344, 0.5828], ["C", 0.6683, 0.6684, 0.584], ["C", 0.8332, 0.0019, 0.5843], ["C", 0.6692, 0.1679, 0.5826], ["C", 0.8328, 0.4988, 0.5822], ["C", 0.999, 0.833, 0.5825], ["C", 0.002, 0.3342, 0.5824], ["Si", 0.1668, 0.6671, 0.541], ["Si", 0.3339, 0.0009, 0.5418], ["Si", 0.1671, 0.1667, 0.5419], ["Si", 0.3332, 0.5, 0.5414], ["Si", 0.5013, 0.8339, 0.5417], ["Si", 0.4999, 0.3331, 0.5418], ["Si", 0.667, 0.6672, 0.5421], ["Si", 0.8327, 0.0003, 0.5423], ["Si", 0.6672, 0.1667, 0.5416], ["Si", 0.8327, 0.4998, 0.5412], ["Si", 0.9994, 0.833, 0.5415], ["Si", 0.0003, 0.3328, 0.5413], ["C", 0.1667, 0.5, 0.5279], ["C", 0.3333, 0.8333, 0.5279], ["C", 0.1667, 1.0, 0.5279], ["C", 0.3333, 0.3333, 0.5279], ["C", 0.5, 0.6667, 0.5279], ["C", 0.5, 0.1667, 0.5279], ["C", 0.6667, 0.5, 0.5279], ["C", 0.8333, 0.8333, 0.5279], ["C", 0.6667, 1.0, 0.5279], ["C", 0.8333, 0.3333, 0.5279], ["C", 0.0, 0.6667, 0.5279], ["C", 0.0, 0.1667, 0.5279], ["Si", 0.1667, 0.5, 0.4867], ["Si", 0.3333, 0.8333, 0.4867], ["Si", 0.1667, 1.0, 0.4867], ["Si", 0.3333, 0.3333, 0.4867], ["Si", 0.5, 0.6667, 0.4867], ["Si", 0.5, 0.1667, 0.4867], ["Si", 0.6667, 0.5, 0.4867], ["Si", 0.8333, 0.8333, 0.4867], ["Si", 0.6667, 1.0, 0.4867], ["Si", 0.8333, 0.3333, 0.4867], ["Si", 0.0, 0.6667, 0.4867], ["Si", 0.0, 0.1667, 0.4867], ["C", 0.1667, 0.6667, 0.473], ["C", 0.3333, 0.0, 0.473], ["C", 0.1667, 0.1667, 0.473], ["C", 0.3333, 0.5, 0.473], ["C", 0.5, 0.8333, 0.473], ["C", 0.5, 0.3333, 0.473], ["C", 0.6667, 0.6667, 0.473], ["C", 0.8333, 0.0, 0.473], ["C", 0.6667, 0.1667, 0.473], ["C", 0.8333, 0.5, 0.473], ["C", 0.0, 0.8333, 0.473], ["C", 0.0, 0.3333, 0.473], ["Si", 0.1667, 0.6667, 0.4319], ["Si", 0.3333, 0.0, 0.4319], ["Si", 0.1667, 0.1667, 0.4319], ["Si", 0.3333, 0.5, 0.4319], ["Si", 0.5, 0.8333, 0.4319], ["Si", 0.5, 0.3333, 0.4319], ["Si", 0.6667, 0.6667, 0.4319], ["Si", 0.8333, 0.0, 0.4319], ["Si", 0.6667, 0.1667, 0.4319], ["Si", 0.8333, 0.5, 0.4319], ["Si", 0.0, 0.8333, 0.4319], ["Si", 0.0, 0.3333, 0.4319], ["C", 1.0, 0.5, 0.4184], ["C", 0.1667, 0.8333, 0.4184], ["C", 0.0, 0.0, 0.4184], ["C", 0.1667, 0.3333, 0.4184], ["C", 0.3333, 0.6667, 0.4184], ["C", 0.3333, 0.1667, 0.4184], ["C", 0.5, 0.5, 0.4184], ["C", 0.6667, 0.8333, 0.4184], ["C", 0.5, 1.0, 0.4184], ["C", 0.6667, 0.3333, 0.4184], ["C", 0.8333, 0.6667, 0.4184], ["C", 0.8333, 0.1667, 0.4184], ["Si", 1.0, 0.5, 0.3771], ["Si", 0.1667, 0.8333, 0.3771], ["Si", 0.0, 0.0, 0.3771], ["Si", 0.1667, 0.3333, 0.3771], ["Si", 0.3333, 0.6667, 0.3771], ["Si", 0.3333, 0.1667, 0.3771], ["Si", 0.5, 0.5, 0.3771], ["Si", 0.6667, 0.8333, 0.3771], ["Si", 0.5, 1.0, 0.3771], ["Si", 0.6667, 0.3333, 0.3771], ["Si", 0.8333, 0.6667, 0.3771], ["Si", 0.8333, 0.1667, 0.3771], ["C", 0.1667, 0.6667, 0.3634], ["C", 0.3333, 0.0, 0.3634], ["C", 0.1667, 0.1667, 0.3634], ["C", 0.3333, 0.5, 0.3634], ["C", 0.5, 0.8333, 0.3634], ["C", 0.5, 0.3333, 0.3634], ["C", 0.6667, 0.6667, 0.3634], ["C", 0.8333, 0.0, 0.3634], ["C", 0.6667, 0.1667, 0.3634], ["C", 0.8333, 0.5, 0.3634], ["C", 0.0, 0.8333, 0.3634], ["C", 0.0, 0.3333, 0.3634], ["H", 0.1667, 0.6667, 0.3401], ["H", 0.3333, 0.0, 0.3401], ["H", 0.1667, 0.1667, 0.3401], ["H", 0.3333, 0.5, 0.3401], ["H", 0.5, 0.8333, 0.3401], ["H", 0.5, 0.3333, 0.3401], ["H", 0.6667, 0.6667, 0.3401], ["H", 0.8333, 0.0, 0.3401], ["H", 0.6667, 0.1667, 0.3401], ["H", 0.8333, 0.5, 0.3401], ["H", 0.0, 0.8333, 0.3401], ["H", 0.0, 0.3333, 0.3401], ["Si", 0.9965, 0.4985, 0.9992], ["Si", 0.1645, 0.8291, 0.0015], ["Si", 0.9971, 0.9953, 0.001], ["Si", 0.1661, 0.3346, 0.9988], ["Si", 0.3342, 0.6699, 0.0023], ["Si", 0.3238, 0.1593, 0.9965], ["Si", 0.4991, 0.5025, 0.9994], ["Si", 0.6681, 0.8337, 1.0], ["Si", 0.4965, 0.9962, 0.0016], ["Si", 0.6663, 0.3308, 0.0002], ["Si", 0.8307, 0.6643, 0.9998], ["Si", 0.8318, 0.1609, 0.9998], ["C", 0.1638, 0.6624, 0.0144], ["C", 0.3308, 0.9999, 0.0135], ["C", 0.165, 0.1665, 0.0124], ["C", 0.3319, 0.4998, 0.0138], ["C", 0.5015, 0.8336, 0.0147], ["C", 0.4955, 0.3296, 0.0107], ["C", 0.6658, 0.6659, 0.0135], ["C", 0.833, 0.9987, 0.0146], ["C", 0.6657, 0.1641, 0.0134], ["C", 0.8309, 0.4978, 0.0139], ["C", 0.9981, 0.8296, 0.014], ["C", 0.9978, 0.3312, 0.0122], ["Si", 0.1655, 0.6653, 0.0551], ["Si", 0.3328, 0.0007, 0.0546], ["Si", 0.1669, 0.167, 0.0541], ["Si", 0.3329, 0.4998, 0.0548], ["Si", 0.5007, 0.8334, 0.0553], ["Si", 0.4986, 0.3322, 0.0537], ["Si", 0.6666, 0.6666, 0.0546], ["Si", 0.8332, 0.9999, 0.055], ["Si", 0.6668, 0.1662, 0.0548], ["Si", 0.833, 0.4997, 0.0547], ["Si", 0.9993, 0.8322, 0.0549], ["Si", 0.9997, 0.3328, 0.0541], ["C", 0.1667, 0.5, 0.0684], ["C", 0.3333, 0.8333, 0.0684], ["C", 0.1667, 1.0, 0.0684], ["C", 0.3333, 0.3333, 0.0684], ["C", 0.5, 0.6667, 0.0684], ["C", 0.5, 0.1667, 0.0684], ["C", 0.6667, 0.5, 0.0684], ["C", 0.8333, 0.8333, 0.0684], ["C", 0.6667, 1.0, 0.0684], ["C", 0.8333, 0.3333, 0.0684], ["C", 0.0, 0.6667, 0.0684], ["C", 0.0, 0.1667, 0.0684], ["Si", 0.1667, 0.5, 0.1096], ["Si", 0.3333, 0.8333, 0.1096], ["Si", 0.1667, 1.0, 0.1096], ["Si", 0.3333, 0.3333, 0.1096], ["Si", 0.5, 0.6667, 0.1096], ["Si", 0.5, 0.1667, 0.1096], ["Si", 0.6667, 0.5, 0.1096], ["Si", 0.8333, 0.8333, 0.1096], ["Si", 0.6667, 1.0, 0.1096], ["Si", 0.8333, 0.3333, 0.1096], ["Si", 0.0, 0.6667, 0.1096], ["Si", 0.0, 0.1667, 0.1096], ["C", 0.1667, 0.6667, 0.1233], ["C", 0.3333, 0.0, 0.1233], ["C", 0.1667, 0.1667, 0.1233], ["C", 0.3333, 0.5, 0.1233], ["C", 0.5, 0.8333, 0.1233], ["C", 0.5, 0.3333, 0.1233], ["C", 0.6667, 0.6667, 0.1233], ["C", 0.8333, 0.0, 0.1233], ["C", 0.6667, 0.1667, 0.1233], ["C", 0.8333, 0.5, 0.1233], ["C", 0.0, 0.8333, 0.1233], ["C", 0.0, 0.3333, 0.1233], ["Si", 0.1667, 0.6667, 0.1644], ["Si", 0.3333, 0.0, 0.1644], ["Si", 0.1667, 0.1667, 0.1644], ["Si", 0.3333, 0.5, 0.1644], ["Si", 0.5, 0.8333, 0.1644], ["Si", 0.5, 0.3333, 0.1644], ["Si", 0.6667, 0.6667, 0.1644], ["Si", 0.8333, 0.0, 0.1644], ["Si", 0.6667, 0.1667, 0.1644], ["Si", 0.8333, 0.5, 0.1644], ["Si", 0.0, 0.8333, 0.1644], ["Si", 0.0, 0.3333, 0.1644], ["C", 1.0, 0.5, 0.1779], ["C", 0.1667, 0.8333, 0.1779], ["C", 0.0, 0.0, 0.1779], ["C", 0.1667, 0.3333, 0.1779], ["C", 0.3333, 0.6667, 0.1779], ["C", 0.3333, 0.1667, 0.1779], ["C", 0.5, 0.5, 0.1779], ["C", 0.6667, 0.8333, 0.1779], ["C", 0.5, 1.0, 0.1779], ["C", 0.6667, 0.3333, 0.1779], ["C", 0.8333, 0.6667, 0.1779], ["C", 0.8333, 0.1667, 0.1779], ["Si", 1.0, 0.5, 0.2191], ["Si", 0.1667, 0.8333, 0.2191], ["Si", 0.0, 0.0, 0.2191], ["Si", 0.1667, 0.3333, 0.2191], ["Si", 0.3333, 0.6667, 0.2191], ["Si", 0.3333, 0.1667, 0.2191], ["Si", 0.5, 0.5, 0.2191], ["Si", 0.6667, 0.8333, 0.2191], ["Si", 0.5, 1.0, 0.2191], ["Si", 0.6667, 0.3333, 0.2191], ["Si", 0.8333, 0.6667, 0.2191], ["Si", 0.8333, 0.1667, 0.2191], ["C", 0.1667, 0.6667, 0.2329], ["C", 0.3333, 0.0, 0.2329], ["C", 0.1667, 0.1667, 0.2329], ["C", 0.3333, 0.5, 0.2329], ["C", 0.5, 0.8333, 0.2329], ["C", 0.5, 0.3333, 0.2329], ["C", 0.6667, 0.6667, 0.2329], ["C", 0.8333, 0.0, 0.2329], ["C", 0.6667, 0.1667, 0.2329], ["C", 0.8333, 0.5, 0.2329], ["C", 0.0, 0.8333, 0.2329], ["C", 0.0, 0.3333, 0.2329], ["H", 0.1667, 0.6667, 0.2562], ["H", 0.3333, 0.0, 0.2562], ["H", 0.1667, 0.1667, 0.2562], ["H", 0.3333, 0.5, 0.2562], ["H", 0.5, 0.8333, 0.2562], ["H", 0.5, 0.3333, 0.2562], ["H", 0.6667, 0.6667, 0.2562], ["H", 0.8333, 0.0, 0.2562], ["H", 0.6667, 0.1667, 0.2562], ["H", 0.8333, 0.5, 0.2562], ["H", 0.0, 0.8333, 0.2562], ["H", 0.0, 0.3333, 0.2562], ["O", 0.9611, 0.5578, 0.9012], ["Hf", 0.5277, 0.1946, 0.7512], ["Hf", 0.9828, 0.8357, 0.6575], ["O", 0.4716, 0.0221, 0.9147], ["Hf", 0.1974, 0.25, 0.7204], ["O", 0.7144, 0.8133, 0.907], ["O", 0.304, 0.1423, 0.9599], ["O", 0.0742, 0.7411, 0.6801], ["O", 0.3092, 0.4748, 0.7864], ["O", 0.0503, 0.0826, 0.9152], ["N", 0.4216, 0.5039, 0.9023], ["O", 0.2002, 0.0915, 0.6957], ["O", 0.2301, 0.6695, 0.85], ["O", 0.7193, 0.3121, 0.9111], ["N", 0.3413, 0.1754, 0.6358], ["Hf", 0.3002, 0.2886, 0.7953], ["O", 0.1623, 0.8354, 0.6309], ["N", 0.3227, 0.9968, 0.7409], ["Hf", 0.8343, 0.5081, 0.9388], ["O", 0.4319, 0.1938, 0.792], ["O", 0.3458, 0.3933, 0.6828], ["N", 0.4129, 0.3781, 0.8397], ["N", 0.7154, 0.3295, 0.7765], ["Hf", 0.6551, 0.1431, 0.9374], ["Hf", 0.0094, 0.5669, 0.7118], ["N", 0.4811, 0.7385, 0.691], ["N", 0.1688, 0.5479, 0.6802], ["Hf", 0.6138, 0.3469, 0.8116], ["Hf", 0.0058, 0.3362, 0.663], ["Ge", 0.6554, 0.8413, 0.6724], ["O", 0.9303, 0.9659, 0.7377], ["O", 0.4364, 0.7156, 0.7571], ["Ge", 0.8429, 0.787, 0.7253], ["O", 0.0385, 0.4325, 0.8004], ["O", 0.0644, 0.9195, 0.7886], ["Hf", 0.3348, 0.5229, 0.9422], ["O", 0.1737, 0.8226, 0.9666], ["Ge", 0.671, 0.9992, 0.7822], ["O", 0.256, 0.6457, 0.9149], ["Hf", 0.1201, 0.5403, 0.8802], ["O", 0.3448, 0.687, 0.9663], ["Ge", 0.6115, 0.6321, 0.8933], ["O", 0.6621, 0.6653, 0.731], ["O", 0.8202, 0.1418, 0.9633], ["Hf", 0.9774, 0.2627, 0.8317], ["Hf", 0.1354, 0.8348, 0.7601], ["O", 0.4923, 0.9282, 0.8648], ["Hf", 0.2585, 0.7596, 0.6602], ["O", 0.682, 0.8472, 0.9648], ["Hf", 0.4375, 0.8592, 0.7286], ["O", 0.8251, 0.6514, 0.9642], ["O", 0.6688, 0.8281, 0.6345], ["Hf", 0.9587, 0.0226, 0.7804], ["O", 0.131, 0.3596, 0.8694], ["O", 0.3335, 0.6832, 0.63], ["O", 0.1798, 0.3557, 0.9628], ["O", 0.1953, 0.9097, 0.9144], ["Ge", 0.8354, 0.4856, 0.6484], ["O", 0.1094, 0.1882, 0.8176], ["O", 0.2109, 0.7062, 0.7331], ["O", 0.492, 0.9901, 0.9657], ["Hf", 0.6758, 0.9276, 0.8714], ["Hf", 0.302, 0.3333, 0.8765], ["O", 0.8482, 0.1935, 0.6335], ["Ge", 0.3368, 0.0524, 0.7028], ["O", 0.9837, 0.4998, 0.9635], ["O", 0.2158, 0.7469, 0.7896], ["O", 0.3294, 0.1798, 0.8975], ["O", 0.677, 0.3317, 0.6324], ["Hf", 0.6023, 0.1277, 0.6668], ["N", 0.8514, 0.1614, 0.7906], ["Hf", 0.8428, 0.9763, 0.9372], ["O", 0.0453, 0.244, 0.6951], ["Hf", 0.4366, 0.0847, 0.8749], ["O", 0.927, 0.4043, 0.8547], ["N", 0.9558, 0.7114, 0.7331], ["N", 0.844, 0.6516, 0.6351], ["O", 0.4898, 0.5172, 0.9641], ["Hf", 0.7757, 0.4329, 0.8739], ["Ge", 0.1976, 0.0668, 0.927], ["O", 0.1728, 0.3386, 0.6327], ["O", 0.5265, 0.2074, 0.7036], ["O", 0.5154, 0.0125, 0.6314], ["Ge", 0.5722, 0.5652, 0.8315], ["O", 0.9883, 0.984, 0.966], ["Ge", 0.3402, 0.3319, 0.6466], ["O", 0.1386, 0.2005, 0.7616], ["O", 0.5346, 0.9338, 0.8088], ["O", 0.9962, 0.4971, 0.63], ["N", 0.6152, 0.7097, 0.8567], ["O", 0.4839, 0.495, 0.6317], ["Hf", 0.1998, 0.5628, 0.7679], ["O", 0.83, 0.0768, 0.8492], ["O", 0.7226, 0.5235, 0.841], ["O", 0.7155, 0.5516, 0.9025], ["Hf", 0.3111, 0.8384, 0.937], ["O", 0.4146, 0.334, 0.7465], ["N", 0.5755, 0.5117, 0.794], ["Hf", 0.4968, 0.5559, 0.7567], ["O", 0.7433, 0.8808, 0.784], ["O", 0.9995, 0.9882, 0.6317], ["Ge", 0.3322, 0.5532, 0.6927], ["O", 0.2919, 0.4793, 0.7291], ["O", 0.3004, 0.9892, 0.8434], ["Ge", 0.8877, 0.3336, 0.7738], ["O", 0.6932, 0.019, 0.681], ["N", 0.0041, 0.4355, 0.7443], ["O", 0.8156, 0.8247, 0.6849], ["N", 0.3973, 0.9437, 0.6842], ["O", 0.6051, 0.2466, 0.8537], ["N", 0.8554, 0.4025, 0.6809], ["Hf", 0.3424, 0.8463, 0.8268], ["O", 0.7425, 0.0577, 0.9097], ["O", 0.6811, 0.3255, 0.9641], ["N", 0.5944, 0.0361, 0.7501]]}, "definitions": "The barrier for holes is the channel's valence edge less the insulator's, and that for electrons is the insulator's conduction edge less the channel's. By our own rule, the glass's valence edge passes over one filled level for every 20 anions, which in oxides usually puts it 0.2 to 0.7 eV under the highest, and with nitrogen can put it further. Its conduction edge passes over up to as many empty levels that are spread over fewer than ten atoms.", "run_times": ["r²SCAN and HSE06 on the channel's crystal (8 atoms): 8 s on 16 vCPUs (Intel Xeon).", "melt, quench and vibrations of the glass with PET-MAD, 6 runs (104 atoms): 979 to 2,378 s each on 4 vCPUs (AMD EPYC, Intel Xeon).", "r²SCAN relaxation of the glass in the DFT code, 6 runs (104 atoms): 455 to 1,725 s each on 16 vCPUs (Intel Xeon).", "levels of the glass in the DFT code, once with HSE06 and twice with dielectric-dependent PBE0, 6 runs (104 atoms): 422 to 875 s each on 16 vCPUs (AMD EPYC, Intel Xeon).", "melt and quench of the insulator on the channel with PET-MAD, 10 runs (283 atoms): 790 to 2,731 s each on 16 vCPUs (AMD EPYC, Intel Xeon).", "r²SCAN relaxation of the stack in the DFT code, 10 runs (379 atoms): 293 to 1,492 s each on 16 vCPUs (Intel Xeon)."]}